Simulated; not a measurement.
{"material": "amorphous Ta₈₀Sr₂₀ oxide", "family": "amorphous high-κ oxides", "design": {"base": "Ta", "second": "Sr", "second_percent": 20, "third": null, "third_percent": 0, "fourth": null, "fourth_percent": 0, "nitrogen": 0}, "nominal_atomic_percent": {"O": 68.75, "Sr": 6.25, "Ta": 25.0}, "method": "One cell of this glass, which learned potentials quenched from the melt and DFT then relaxed. One cell's values scatter about the glass's. Springs kept the hot anions from pairing. So fast a quench leaves more disorder than a real glass has, and the composition may really crystallise or unmix. VASP then calculated the cells in r²SCAN+rVV10 at one k-point, without spin. A cell counts as relaxed if no force is over 0.15 eV/Å. A learned potential proposes how the ions follow a strain or a field, and directions in which it slides are pinned. That can leave one cell's modulus a fifth too high. The moduli are Voigt's averages, an upper bound. Neighbours are counted within 1.32 times the cation's usual distance to its three nearest anions, and their means are over the cations. The mean bond length averages each kind of bond's median. The formation energy is from the elements' crystals and molecules, whose runs had their own cutoff and k-meshes, with no correction. The electrons' responses are plain r²SCAN's. The spectrum is of independent electrons on a finer mesh, with the empty bands raised by HSE06's shift. Tauc's line is fitted where α is 30,000 to 200,000 per cm, and no gap is given where it ends well below the cells' lowest transitions. The index is at 633 nm, from ε∞ in a finite field, with that spectrum's dispersion.", "check_against_measurements": {"summary": "Against measurements on dense films and bulk glasses of oxides and oxynitrides, this method's mean error, and its root-mean-square error in a change, were: density 1% low and 5% (45 cases); Young's modulus 18% low and 21% (29 cases); index 1% high and 3% (34 cases); dielectric constant κ 3% low and 37% (76 cases); Tauc gap 13% low and 23% (31 cases, and 1 with no value). Over amorphous materials of all sorts, they were 1% high and 2% for 50 bond lengths, and 1% high and 13% for 53 coordination numbers. No formation energy or thermal conductivity was compared.", "properties": {"density": {"bar": "met", "least_change_taken_as_resolved": "12%"}, "Young's modulus": {"bar": "missed, with an error in a change of 21% (23% among films), against a bar of 11% and 64% for predicting no change", "least_change_taken_as_resolved": "26%"}, "refractive index": {"bar": "missed, with an error in a change of 4.1% among films, against a bar of 3.5% and 19% for predicting no change", "least_change_taken_as_resolved": "7%"}, "dielectric constant κ": {"bar": "missed, with an error in a change of 37% (45% among films), against a bar of 15% and 90% for predicting no change", "least_change_taken_as_resolved": "57%"}, "Tauc gap": {"bar": "missed, with an error in a change of 23%, against a bar of 9% and 39% for predicting no change", "least_change_taken_as_resolved": "26%"}, "mean bond length": {"bar": "missed, with an error in a change of 2.7% among films, against a bar of 2% and 22% for predicting no change", "least_change_taken_as_resolved": "4%"}, "mean coordination number": {"bar": "missed, with an error in a change of 13% (15% among films), against a bar of 10% and 69% for predicting no change", "least_change_taken_as_resolved": "17%"}}}, "atoms_in_the_cell": {"O": 66, "Sr": 6, "Ta": 24}, "density_g_per_cm3": 7.3, "youngs_modulus_gpa": 86.006, "mean_coordination": 6.033, "mean_bond_length_angstrom": 2.113, "formation_energy_ev_per_atom": -3.122, "bulk_modulus_gpa": 74.982, "shear_modulus_gpa": 32.856, "failures": [], "structure_from_the_learned_potential": {"cubic_cell_side_angstrom": 11.093, "positions_angstrom": {"O": [[5.352, 4.611, 2.25], [1.382, 6.801, 1.672], [1.219, 8.753, 8.504], [6.834, 5.783, 5.89], [9.384, 7.93, 6.979], [8.375, 3.53, 7.646], [1.554, 9.545, 2.009], [3.458, 5.91, 6.781], [1.029, 7.675, 4.03], [8.194, 0.758, 7.339], [3.339, 2.614, 2.718], [5.387, 8.098, 5.697], [1.775, 11.022, 6.773], [3.112, 0.905, 4.938], [9.44, 8.388, 3.962], [4.216, 0.075, 1.833], [8.447, 6.943, 10.149], [7.686, 9.785, 5.933], [1.221, 3.825, 10.72], [3.552, 6.507, 3.306], [2.153, 3.078, 6.453], [1.597, 1.407, 9.084], [10.205, 8.513, 1.195], [2.705, 8.506, 6.461], [5.523, 4.944, 7.763], [5.588, 9.652, 9.94], [10.489, 11.048, 8.065], [7.637, 9.169, 0.607], [3.278, 9.257, 4.055], [3.014, 4.94, 1.001], [3.985, 1.851, 10.675], [10.609, 1.733, 6.278], [9.242, 2.288, 1.524], [10.193, 6.044, 4.636], [2.564, 7.279, 10.196], [5.673, 7.182, 10.638], [4.545, 10.547, 7.249], [10.928, 6.308, 10.72], [1.402, 0.823, 0.899], [7.47, 10.337, 3.268], [8.294, 9.586, 8.909], [4.147, 4.205, 4.826], [10.996, 3.448, 8.108], [0.68, 6.856, 6.713], [7.756, 4.565, 0.883], [0.652, 1.597, 3.959], [10.404, 5.055, 1.907], [4.157, 7.675, 8.424], [6.822, 8.004, 3.333], [5.131, 10.692, 4.619], [3.432, 3.59, 8.597], [6.03, 1.847, 3.365], [6.765, 7.558, 8.186], [6.814, 2.399, 10.422], [5.465, 2.756, 6.646], [8.447, 6.93, 1.857], [10.581, 9.774, 5.834], [9.484, 1.755, 9.759], [1.597, 5.496, 8.844], [3.836, 8.443, 1.174], [9.737, 10.713, 2.275], [1.528, 4.593, 3.53], [9.426, 4.352, 10.222], [7.738, 3.455, 4.871], [2.912, 10.203, 10.078], [0.077, 10.353, 10.385]], "Sr": [[5.93, 0.781, 8.708], [0.635, 2.82, 1.912], [5.203, 4.183, 10.868], [8.515, 1.39, 3.648], [7.287, 5.511, 3.393], [10.027, 5.782, 8.29]], "Ta": [[1.569, 3.311, 8.961], [3.425, 10.161, 5.91], [9.108, 9.866, 7.179], [3.688, 4.609, 2.92], [10.644, 7.916, 5.4], [4.247, 8.353, 10.412], [0.019, 10.117, 1.178], [1.298, 1.547, 5.629], [1.622, 5.831, 11.002], [8.518, 8.897, 2.36], [6.448, 9.335, 4.601], [1.098, 10.59, 8.83], [5.487, 6.848, 7.142], [2.208, 7.196, 7.827], [0.355, 5.944, 3.215], [3.901, 4.022, 6.712], [7.248, 8.441, 10.024], [4.407, 1.158, 3.387], [9.161, 5.848, 0.481], [6.98, 3.952, 6.435], [3.127, 0.469, 0.328], [8.498, 2.893, 11.041], [2.714, 8.133, 2.755], [9.56, 1.954, 7.901]]}}, "structure_relaxed_by_dft": {"cubic_cell_side_angstrom": 11.046, "positions_angstrom": {"O": [[5.333, 4.593, 2.241], [1.369, 6.778, 1.664], [1.143, 8.694, 8.46], [6.779, 5.793, 5.836], [9.377, 7.922, 6.962], [8.337, 3.547, 7.63], [1.552, 9.528, 2.055], [3.478, 5.883, 6.747], [1.045, 7.64, 4.028], [8.179, 0.778, 7.204], [3.313, 2.586, 2.661], [5.288, 8.125, 5.683], [1.758, 10.971, 6.734], [3.134, 0.951, 4.955], [9.41, 8.338, 3.937], [4.235, 0.051, 1.857], [8.414, 6.922, 10.075], [7.634, 9.688, 5.905], [1.203, 3.793, 10.672], [3.533, 6.465, 3.315], [2.125, 3.068, 6.531], [1.605, 1.389, 9.061], [10.19, 8.472, 1.213], [2.654, 8.481, 6.427], [5.529, 4.918, 7.733], [5.558, 9.626, 9.904], [10.447, 0.017, 8.02], [7.621, 9.157, 0.588], [3.346, 9.224, 4.038], [2.99, 4.92, 1.005], [3.952, 1.837, 10.671], [10.548, 1.771, 6.202], [9.198, 2.27, 1.564], [10.144, 6.015, 4.632], [2.525, 7.252, 10.114], [5.655, 7.148, 10.581], [4.518, 10.509, 7.268], [10.874, 6.274, 10.638], [1.381, 0.803, 0.896], [7.414, 10.31, 3.246], [8.249, 9.598, 8.862], [4.117, 4.12, 4.811], [10.935, 3.417, 8.092], [0.675, 6.769, 6.678], [7.695, 4.543, 0.854], [0.688, 1.533, 3.917], [10.359, 5.032, 1.882], [4.134, 7.668, 8.376], [6.793, 7.956, 3.296], [5.137, 10.723, 4.645], [3.481, 3.558, 8.609], [6.047, 1.887, 3.316], [6.732, 7.552, 8.133], [6.754, 2.366, 10.406], [5.463, 2.72, 6.635], [8.416, 6.9, 1.819], [10.517, 9.77, 5.774], [9.385, 1.702, 9.723], [1.62, 5.432, 8.798], [3.792, 8.394, 1.156], [9.673, 10.674, 2.287], [1.519, 4.554, 3.523], [9.397, 4.289, 10.189], [7.746, 3.465, 4.847], [2.876, 10.138, 10.029], [0.038, 10.291, 10.34]], "Sr": [[5.945, 0.784, 8.662], [0.627, 2.8, 1.898], [5.177, 4.179, 10.808], [8.526, 1.367, 3.733], [7.28, 5.471, 3.357], [9.958, 5.745, 8.231]], "Ta": [[1.595, 3.295, 8.908], [3.443, 10.138, 5.89], [9.07, 9.882, 7.128], [3.67, 4.568, 2.924], [10.593, 7.883, 5.387], [4.214, 8.311, 10.344], [0.018, 10.102, 1.199], [1.293, 1.536, 5.607], [1.613, 5.791, 10.946], [8.471, 8.856, 2.335], [6.401, 9.299, 4.557], [1.09, 10.535, 8.818], [5.454, 6.827, 7.08], [2.184, 7.183, 7.775], [0.352, 5.919, 3.2], [3.902, 3.982, 6.717], [7.21, 8.427, 9.955], [4.429, 1.178, 3.381], [9.119, 5.815, 0.445], [6.952, 3.948, 6.401], [3.124, 0.439, 0.363], [8.44, 2.846, 11.026], [2.707, 8.097, 2.757], [9.543, 1.971, 7.868]]}}, "run_times": ["melt and quench on the learned potential PET-MAD-S 1.6 (with VASP's single points, to correct its pressure), 6 runs (96 atoms): 5,537 to 16,046 s each on 4 vCPUs (AMD EPYC).", "r²SCAN+rVV10 relaxation in VASP, 6 runs (96 atoms): 349 to 3,327 s each on 16 vCPUs (AMD EPYC, Intel Xeon).", "r²SCAN response to a field in VASP, 4 runs (96 atoms): 2,451 to 2,763 s each on 16 vCPUs (AMD EPYC).", "r²SCAN+rVV10 force constants in VASP, 4 runs (96 atoms): 574 to 793 s each on 16 vCPUs (AMD EPYC).", "r²SCAN+rVV10 elastic constants in VASP, 5 runs (96 atoms): 761 to 1,449 s each on 16 vCPUs (AMD EPYC, Intel Xeon).", "HSE06 levels in VASP, 4 runs (96 atoms): 266 to 360 s each on 16 vCPUs (AMD EPYC, Intel Xeon).", "r²SCAN optical spectrum in VASP, 4 runs (96 atoms): 603 to 1,015 s each on 16 vCPUs (AMD EPYC, Intel Xeon).", "r²SCAN response to a field in VASP (again, by damped steps, as the Born charges had missed their sum rule) (96 atoms): 5,346 s on 16 vCPUs (AMD EPYC).", "r²SCAN+rVV10 elastic constants in VASP, with no result: 1,889 s on 16 vCPUs (AMD EPYC)."]}